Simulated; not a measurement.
{"formula": "ZnCo2O4", "space_group": "Fd-3m", "property": "a first look at the phonon spectrum and its stability", "method": {"name": "harmonic phonons in a learned potential, starting from the crystal as relaxed in r²SCAN+U (U = 2.3 eV on Co)", "program": "the learned potential PET-OMat", "settings": {"potential": "PET-OMat"}, "run_in": "PET-OMat", "by_quantity": ["standard entropy: PET-OMat, harmonic, on a structure that the potential relaxed and DFT didn't, at 298 K", "heat capacity: PET-OMat, harmonic, at constant volume, on a structure that the potential relaxed and DFT didn't, at 298 K", "highest phonon at Γ without LO–TO splitting: PET-OMat, harmonic, on a structure that the potential relaxed and DFT didn't"], "in_general": "The potential, and not DFT, relaxes the crystal. Force constants come from moving each atom in a supercell. A potential has no electric fields or spins, so the LO–TO splitting is missing. In PET-MAD, 14 of 217 non-magnetic crystals known at room temperature have imaginary modes, and nine in ten of the stable ones' entropies lie within 8% of measured ones (CRC Handbook; Robie and Hemingway, 1995). The potential gives the forces, and no DFT is run. Our own scripts relax the crystal, and find the force constants and frequencies at the calculated wavevectors. phonopy interpolates, and the scripts sum over its modes."}, "notes": ["Dispersion: every mode's frequency in cm⁻¹ along three lines from Γ, in the reciprocal axes of the conventional cell, up to the wave that doubles the primitive cell. A point with * is interpolated."], "values": {"has_no_imaginary_phonon_by_a_learned_potential": true, "lowest_optical_phonon_at_Γ_(negative_if_imaginary)_by_a_learned_potential_in_cm⁻¹": 167, "highest_phonon_at_Γ_without_the_LO_shift_by_a_learned_potential_in_cm⁻¹": 685, "lowest_phonon_among_the_waves_that_double_the_cell_(negative_if_imaginary)_by_a_learned_potential_in_cm⁻¹": 104, "most_imaginary_phonon_(negative_or_0_if_there_is_none)_by_a_learned_potential_in_cm⁻¹": 0, "top_of_the_phonon_spectrum_by_a_learned_potential_in_cm⁻¹": 687, "mean_phonon_frequency_by_a_learned_potential_in_cm⁻¹": 414, "ratio_of_the_lowest_phonon_gap's_upper_edge_to_its_lower_(1_if_there_is_no_gap)_by_a_learned_potential": 1, "zero-point_energy_by_a_learned_potential_in_meV_per_atom": 77.1, "vibrational_entropy_at_298_K_by_a_learned_potential_in_J/(K·mol_of_atoms)": 14.9, "harmonic_heat_capacity_at_298_K_by_a_learned_potential_in_J/(K·mol_of_atoms)": 17.7}, "structure": {"origin_choice": 2, "cell": {"a": 8.068}, "sites": [["Zn", "8a", 0.125, 0.125, 0.125], ["Co", "16d", 0.5, 0.5, 0.5], ["O", "32e", 0.2638, 0.2638, 0.2638]], "relaxed_in": "r²SCAN+U (U = 2.3 eV on Co)", "starting_structure": "a calculated one from the Materials Project"}, "notes_on_the_results": {"notes": ["Harmonic phonons in the learned potential PET-OMat, which learned PBE, from moving each atom in a supercell at least 11 Å across. The potential itself relaxed the crystal, to 9.63 Å³ per atom, and every value here is for that structure, which DFT didn't relax. The potential has no electric fields, so a polar insulator's LO–TO splitting is missing, and the top of its spectrum may be too low. PET-OMat learned the oxides and fluorides of Co with a Hubbard U.", "Stability: no mode is imaginary at the wavevectors that were calculated, and the interpolation finds none between them, though it can miss a weak instability to a uniform strain.", "At Γ the optical modes are at 167 (×3), 188 (×3), 233 (×3), 343 (×2), 368 (×3), 445 (×3), 454, 486 (×2), 491 (×3), 508 (×3), 510 (×2), 552 (×3), 596 (×3), 635 (×3), 671 and 685 cm⁻¹. The whole spectrum's top is 687 cm⁻¹.", "On the zone's boundary, where a wave doubles the cell, the lowest mode at each point is 104 cm⁻¹ at L and 131 cm⁻¹ at X. The softest has 43% of its kinetic energy on Co, 32% on Zn and 24% on O, and moves the atoms mostly across the wavevector.", "The spectrum has no gap wider than 6 cm⁻¹.", "The mean frequency is 414 cm⁻¹. By element it is 184 for Zn, 335 for Co and 511 for O. At 298 K the root-mean-square displacement along one axis is 0.071 Å for Zn, 0.053 Å for Co and 0.065 Å for O.", "The zero-point energy is 77.1 meV per atom, and the vibrational free energy, with it, is 58 meV per atom at 298 K, −12 at 600 K and −160 at 1000 K. At 298 K the entropy is 14.9 and the heat capacity at constant volume 17.7 J/(K·mol of atoms), which is 71% of 3R. These leave out anharmonicity, thermal expansion and any part of the electrons or spins.", "Along (ζ, 0, 0), ζ = 0: 0 (×3), 167 (×3), 188 (×3), 233 (×3), 343 (×2), 368 (×3), 445 (×3), 454, 486 (×2), 491 (×3), 508 (×3), 510 (×2), 552 (×3), 596 (×3), 635 (×3), 671, 685; ζ = 1/2*: 82 (×2), 135, 158 (×2), 168, 194 (×2), 195, 236 (×2), 251, 324, 328, 332 (×2), 369, 413, 460 (×2), 462, 484, 489, 491, 500, 506, 508 (×2), 517 (×2), 545, 548 (×2), 569, 593 (×2), 619, 628 (×2), 633, 658, 682; ζ = 1: 131 (×2), 150 (×2), 179 (×2), 183 (×2), 261 (×2), 270 (×2), 282 (×2), 288 (×2), 377 (×2), 475 (×2), 484 (×2), 492 (×2), 494 (×2), 509 (×2), 536 (×2), 554 (×2), 576 (×2), 579 (×2), 620 (×2), 637 (×2), 657 (×2).", "Along (ζ, ζ, 0), ζ = 0: as above; ζ = 1/2*: 96, 116, 144, 150, 168, 173, 188, 206, 214, 233, 235, 271, 274, 323, 338, 341, 341, 400, 465, 470, 470, 488, 488, 489, 497, 498, 508, 517, 536, 538, 541, 541, 553, 575, 594, 604, 605, 607, 631, 649, 656, 681; ζ = 1: 131 (×2), 150 (×2), 179 (×2), 183 (×2), 261 (×2), 270 (×2), 282 (×2), 288 (×2), 377 (×2), 475 (×2), 484 (×2), 492 (×2), 494 (×2), 509 (×2), 536 (×2), 554 (×2), 576 (×2), 579 (×2), 620 (×2), 637 (×2), 657 (×2).", "Along (ζ, ζ, ζ), ζ = 0: as above; ζ = 1/4*: 61 (×2), 128, 157 (×2), 167, 190 (×2), 205, 224, 244 (×2), 325 (×2), 341, 359 (×2), 428, 455, 457 (×2), 486 (×2), 492 (×2), 499, 512 (×2), 520 (×2), 523, 548 (×2), 568, 597 (×2), 612, 625 (×2), 641, 663, 686; ζ = 1/2: 104 (×2), 136 (×2), 166, 187, 188 (×2), 214, 246, 266 (×2), 288, 293 (×2), 358 (×2), 416, 467 (×2), 474, 482, 487 (×2), 494 (×2), 517 (×2), 530 (×2), 541 (×2), 556, 571, 601 (×2), 610 (×2), 625, 640, 666, 686."]}, "run_times": {"this_calculation": ["The learned potential PET-OMat, relaxation, and finite-displacement phonons in a supercell (112 atoms, 84 displacements): 74 s on 4 vCPUs (AMD EPYC).", "phonopy, phonon spectrum and thermal properties from given force constants (14 atoms): 3 s on 4 vCPUs (AMD EPYC).", "phonopy, phonon dispersion from given force constants (14 atoms): 3 s on 4 vCPUs (AMD EPYC).", "Together these used 5.3 vCPU-minutes."]}}